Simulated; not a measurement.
{"formula": "LaMg2Pt4Al", "space_group": "R-3m", "property": "orbital make-up of the electronic states", "method": {"name": "r²SCAN, with Löwdin's projections of the states", "program": "our DFT code", "known_error": "In our tests on 61 crystals, our DFT code and VASP agreed within 0.05 eV on a centre and 1 point on a share nine times in ten, but another choice of orbitals often changes a share by 10 to 60% of itself, and typically moves a centre by 0.1 eV, or by 0.3 for an early metal's d and 0.7 for a metal's p."}, "notes": ["Our DFT code projects the states on free atoms' orbitals, made orthogonal by Löwdin's method, and our own script averages over energy, so counts and shares are approximate.", "A shell's centre is the mean energy of the middle 80% of its filled states, over all its element's atoms, and its marks are the means around their 10% and 90% points. Its count includes its share of the bonds, so a formally empty shell has one too.", "Energies are from the Fermi level, and states are counted down to −12 eV, or −17 for La 5d and Al 3p. A shell may have gaps between its marks, so its centre is a mean and needn't be a level. Weight in a distant band can pull a mark far out, and the centre too.", "Densities of states are of both spins, and are converged to about 5%, except beside narrow peaks and in dips. Those at the Fermi level are averaged over about 0.1 eV, so beside a steep edge they take in its tail.", "The d shell of La is wide enough to take in part of the neighbours' states, so its weight in the filled states and at the Fermi level can be too high.", "The f shell of La is empty in the free atom, so its count is mixed in from other states, and its weight in the filled states and at the Fermi level depends much on the projection.", "These states are calculated without spin–orbit coupling, which would split Pt 5d."], "caution": "Some of these results are doubtful; see the notes after them.", "structure": {"cell": {"a": 4.389, "c": 26.34}, "sites": [["La", "3a", 0, 0, 0], ["Mg", "6c", 0, 0, 0.2382], ["Pt", "6c", 0, 0, 0.1358], ["Pt", "6c", 0, 0, 0.4039], ["Al", "3b", 0, 0, 0.5]], "relaxed_in": "r²SCAN", "starting_structure": "a calculated one from the Alexandria database"}, "values": {"filled_shells": {"La 5d": {"electrons_per_atom": 2.1, "centre_eV": -2.17, "lower_mark_eV": -4.7, "upper_mark_eV": -0.3}, "La 4f": {"electrons_per_atom": 0.2, "centre_eV": -1.73, "lower_mark_eV": -3.8, "upper_mark_eV": -0.2}, "Pt 5d": {"electrons_per_atom": 9.2, "centre_eV": -3.24, "lower_mark_eV": -5.0, "upper_mark_eV": -1.7}, "Al 3p": {"electrons_per_atom": 2.3, "centre_eV": -4.74, "lower_mark_eV": -6.9, "upper_mark_eV": -0.9}}, "states_at_the_fermi_level_per_eV_per_atom": 0.4, "mean_states_per_eV_per_atom_in_ranges_from_the_fermi_level": {"−1.5 to 0 eV": 0.5, "−0.3 to 0 eV": 0.51, "0 to 0.3 eV": 0.3, "0 to 1.5 eV": 0.33}, "shares_at_the_fermi_level_percent": {"Pt 5d": 23, "La 5d": 18, "Al 3p": 13, "La 4f": 3, "the rest": 43}, "states_at_the_fermi_level_per_eV_per_atom_of_its_element": {"La 5d": 0.58, "La 4f": 0.096, "Pt 5d": 0.19, "Al 3p": 0.43}}, "ground_state": {"method": "r²SCAN", "program": "our DFT code", "energy_above_hull_meV_per_atom": 68, "magnetic_order": "none"}, "notes_on_the_results": {"notes": ["Within 1.5 eV of the Fermi level the density of states, per eV and atom and averaged over about 0.1 eV, is highest (0.83) at −1.40 eV. Within 1.5 eV of the Fermi level it is lowest (0.23) at +1.00 eV.", "The rest of the states lies in shells that aren't named, such as most elements' outer s, or in no orbital, as between the atoms. At the Fermi level it is so large that the named shells are a poor description. Most metals' empty p shells aren't projected on, so their neighbours' counts and shares take in part of that weight.", "The remaining notes are on the crystal's structure and ground state.", "Spin–orbit coupling takes the ground state's density of states at the Fermi level from 0.40 to 0.49 per eV per atom."]}, "run_times": {"this_property": ["Our DFT code, r²SCAN single point with density of states (8 atoms, 10×10×10 k-mesh, 18×18×18 k-mesh for the density of states): 48 s on 16 vCPUs (Intel Xeon)."]}}